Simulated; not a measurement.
{"formula": "Li4NiPtO6", "space_group": "C2", "property": "magnetic ground state among collinear orders", "method": {"name": "r²SCAN+U (U = 2.4 eV on Ni)", "program": "dft", "known_error": "On oxides and halides with a U in our tests, it told rightly whether a magnet has a net moment or is an antiferromagnet in 158 of 184, missed measured ordered moments by 0.3 μB on average, and gave an order to 10 of 11 that really have none. Its competing phases and elements may have used any of our builds. Put on one zero, their energies agreed within 0.13 meV per atom in nine of ten, but about one magnetic run in fifty ended in another state."}, "notes": ["The values leave out spin–orbit coupling.", "In a compound of low-spin Fe, Co or Ni without moments, the gap in r²SCAN+U can be too wide as well as too narrow."], "structure": {"cell": {"a": 5.012, "b": 8.697, "c": 4.994, "beta": 109.46}, "sites": [["Li", "2a", 0, 0, 0], ["Li", "2a", 0, 0.3281, 0], ["Li", "2a", 0, 0.6487, 0], ["Li", "2b", 0, 0.1609, 0.5], ["Ni", "2b", 0, 0.4935, 0.5], ["Pt", "2b", 0, 0.8268, 0.5], ["O", "4c", 0.2255, 0.6512, 0.7294], ["O", "4c", 0.237, 0.4898, 0.2749], ["O", "4c", 0.2631, 0.8404, 0.2716]], "relaxed_in": "r²SCAN+U (U = 2.4 eV on Ni)", "starting_structure": "a calculated one from the Open Quantum Materials Database"}, "values": {"magnetic_order": "none", "kind_of_order_is_decided_in_this_method": true, "net_moment_μB_per_formula_unit": 0.0}, "ground_state": {"method": "r²SCAN+U", "program": "dft", "energy_above_hull_meV_per_atom": 0}, "notes_on_the_results": {"notes": ["No moments survive from a start with parallel spins."]}}